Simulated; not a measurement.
{"formula": "Ho2NiB4O10", "space_group": "P2_1/c", "property": "electric field gradients and quadrupole couplings", "method": {"name": "r²SCAN+U (U = 2.4 eV on Ni)", "program": "our DFT code", "known_error": "In our tests on 74 crystals, none a known magnet or with a U, 83 quadrupole couplings lay typically 10% from the measured ones, but small ones can be far off, and in four salts with nearly degenerate d orbitals Fe's Mössbauer splittings were mostly 1.6 to 3 times too large."}, "notes": ["The gradients are for atoms at rest. Vzz is the tensor's principal value of largest size. A coupling is the size of eQVzz/h, for the isotope's tabulated quadrupole moment Q (Stone, IAEA, INDC(NDS)-0833, 2021). A site's number counts its element's sites in the structure's order.", "The gradient at Ni is less sure than the known error says. In our repeats of gradients over 0.3 × 10²¹ V/m² that passed our other checks, our DFT code's and VASP's sizes differed by over a quarter at 17 of 48 sites of Ni and 12 of 44 of Ir, against 4% of all others.", "The gradients are those of the magnetic state, whose order, uneven filling of the orbitals or slight distortion can give a site a gradient or an asymmetry that the structure's symmetry forbids. Where it makes a site's atoms differ, the largest is given. An NQR line leaves out the hyperfine field of that order, which would split it.", "Any hyperfine field from the 4f moments of Ho is left out.", "The remaining notes are on the crystal's structure and ground state.", "Ho is calculated as trivalent, with its 4f electrons held in the core, so their moment and levels are left out. Its PAW file is pslibrary's, regenerated with an added f projector that was set by agreement with VASP.", "In our tests on oxides of divalent Mn or Ni, the gap in r²SCAN with a U was mostly too narrow, by up to 1.8 eV.", "r²SCAN+U can choose the wrong magnetic order, or give one to a crystal that really has none."], "caution": "Some of these results are doubtful; see the notes after them.", "structure": {"cell": {"a": 4.499, "b": 7.205, "c": 9.343, "beta": 91.28}, "sites": [["Ho", "4e", 0.0039, 0.1014, 0.6654], ["Ni", "2a", 0, 0, 0], ["B", "4e", 0.4633, 0.0961, 0.161], ["B", "4e", 0.472, 0.7349, 0.0849], ["O", "4e", 0.2231, 0.5965, 0.3334], ["O", "4e", 0.2502, 0.6079, 0.0392], ["O", "4e", 0.3217, 0.5925, 0.6427], ["O", "4e", 0.3259, 0.1702, 0.295], ["O", "4e", 0.3319, 0.2068, 0.0373]], "relaxed_in": "r²SCAN+U (U = 2.4 eV on Ni)", "starting_structure": "a measured one from the Crystallography Open Database"}, "values": {"sites": {"Ho": {"Vzz_1e21_V_per_m2": null}, "Ni": {"Vzz_1e21_V_per_m2": -6.07, "asymmetry": 0.77, "isotope": "61Ni", "quadrupole_coupling_size_MHz": 23.8, "highest_NQR_line_MHz": 13.0}, "B1": {"Vzz_1e21_V_per_m2": -0.62, "asymmetry": 0.35, "Vzz_axis": "along a (towards a neighbouring O)", "isotope": "11B", "quadrupole_coupling_size_MHz": 0.606, "highest_NQR_line_MHz": 0.309}, "B2": {"Vzz_1e21_V_per_m2": -0.89, "asymmetry": 0.36, "Vzz_axis": "towards a neighbouring O", "isotope": "11B", "quadrupole_coupling_size_MHz": 0.872, "highest_NQR_line_MHz": 0.445}, "O1": {"Vzz_1e21_V_per_m2": 6.63, "asymmetry": 0.14, "isotope": "17O", "quadrupole_coupling_size_MHz": 4.11, "highest_NQR_line_MHz": 1.23}, "O2": {"Vzz_1e21_V_per_m2": 7.57, "asymmetry": 0.32, "isotope": "17O", "quadrupole_coupling_size_MHz": 4.69, "highest_NQR_line_MHz": 1.38}, "O3": {"Vzz_1e21_V_per_m2": 6.82, "asymmetry": 0.79, "isotope": "17O", "quadrupole_coupling_size_MHz": 4.22, "highest_NQR_line_MHz": 1.16}, "O4": {"Vzz_1e21_V_per_m2": 8.08, "asymmetry": 0.61, "isotope": "17O", "quadrupole_coupling_size_MHz": 5.0, "highest_NQR_line_MHz": 1.41}, "O5": {"Vzz_1e21_V_per_m2": 7.45, "asymmetry": 0.85, "isotope": "17O", "quadrupole_coupling_size_MHz": 4.61, "highest_NQR_line_MHz": 1.25}}}, "ground_state": {"method": "r²SCAN+U", "program": "our DFT code", "energy_above_hull_meV_per_atom": 0, "magnetic_order_without_4f_moments": "ferromagnetic", "kind_of_order_is_decided_in_this_method": false}, "notes_on_the_results": {"notes": ["In 10²¹ V/m², Vzz comes out as +16.9 (asymmetry 0.26) at Ho. That isn't given as a value, since the 4f electrons are frozen as a round shell, which leaves out their own gradient.", "By Löwdin's projections, B1's p orbital along the axis of Vzz holds 0.62 electrons, and the two across it 0.59 each on average; B2's p orbital along the axis of Vzz holds 0.62 electrons, and the two across it 0.58 each on average. These counts move charge from anions to cations, so they compare only between sites with like neighbours, and to about 0.03 electron. In our tests an imbalance of under 0.2 electron followed the gradient poorly.", "Where the asymmetry is near 1, Vzz's sign and axis say little.", "The remaining notes are on the crystal's structure and ground state.", "The magnetic order is undecided, since the lowest states are too close to rank with confidence.", "The gap depends on the order: in r²SCAN+U and on the same k-points, another state, with opposed spins and no net moment, has a gap that is 0.09 eV wider."]}, "run_times": {"this_property": ["Our DFT code, r²SCAN+U single point with electric field gradients (34 atoms, 120 k-points, spin-polarised): 56 s on 16 vCPUs (AMD EPYC).", "Our DFT code, r²SCAN+U single point (34 atoms, 120 k-points, spin-polarised): 60 s on 16 vCPUs (AMD EPYC).", "Together these used 31 vCPU-minutes."]}}